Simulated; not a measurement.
{"formula": "VIr", "space_group": "Cmmm", "property": "altermagnetism and spin splitting", "method": {"name": "r²SCAN", "program": "dft", "known_error": "Its classing of a given order agreed with a second analysis for all 137 antiferromagnets in our tests, so it is as sure as the calculated order and structure."}, "notes": ["The values leave out spin–orbit coupling.", "The remaining notes are on the crystal's structure and ground state.", "A crystal with this formula and space group has been made, but this one began from another, predicted structure, and needn't have the same arrangement of atoms."], "caution": "The crystal's structure or ground state is in some doubt; see the notes after the results.", "structure": {"cell": {"a": 7.037, "b": 11.211, "c": 2.776}, "sites": [["V", "2a", 0, 0, 0], ["V", "2b", 0.5, 0, 0], ["V", "4i", 0, 0.2241, 0], ["Ir", "8q", 0.2278, 0.372, 0.5]], "relaxed_in": "r²SCAN", "starting_structure": "a calculated one from the Materials Project"}, "values": {"is_altermagnet": false, "largest_spin_moment_within_a_sphere_μB": 0.57}, "ground_state": {"method": "r²SCAN", "program": "dft", "energy_above_hull_meV_per_atom": 20, "magnetic_order": "antiferromagnetic"}, "notes_on_the_results": {"notes": ["In the calculated order, spins are opposed in half of the V2–V2 pairs at 2.78 Å and in half of the V3–V3 pairs at 2.78 Å. An element's sites are numbered as they come in the structure. The real crystal's pattern can be another.", "It isn't an altermagnet, since a translation takes one spin's atoms to the other's, which makes the two spins' bands the same at every k-point. None of the orders that were searched is one.", "The remaining notes are on the crystal's structure and ground state.", "The crystal lies 20 meV per atom above another structure of this formula, a measured one (COD 2310206) in space group Cmmm too but with its atoms arranged differently.", "DFT often gives a metal weak moments that the real one lacks, so this one's may not be real.", "In its magnetic order, a distortion shifts atoms by up to 0.02 Å, which is averaged out in the structure that is given."]}}